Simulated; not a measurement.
{"formula": "Ba3AgTl2", "space_group": "Cmmm", "property": "electric field gradients and quadrupole couplings", "method": {"name": "r²SCAN", "program": "dft", "known_error": "In our tests on 74 crystals, 83 quadrupole couplings of various elements lay typically 10% from the measured ones, and within 25% four times in five, though small ones can be far off."}, "notes": ["The gradients are for atoms at rest. Vzz is the tensor's principal value of largest size. A coupling is the size of eQVzz/h, for the isotope's tabulated quadrupole moment Q (Stone, IAEA, INDC(NDS)-0833, 2021). A site's number counts its element's sites in the structure's order.", "Spin–orbit coupling is left out, which can move the gradients at and beside Tl. In our tests it moved some heavy elements' by next to nothing, and Bi's in Bi₂Se₃ by over half.", "We haven't compared a gradient at Tl with measurement, so the known error doesn't cover it."], "caution": "Some of these results are doubtful; see the notes after them.", "values": {"sites": {"Ba1": {"Vzz_1e21_V_per_m2": 2.96, "asymmetry": 0.91, "Vzz_axis": "along a", "isotope": "137Ba", "quadrupole_coupling_size_MHz": 16.9, "highest_NQR_line_MHz": 9.56}, "Ba2": {"Vzz_1e21_V_per_m2": -0.45, "asymmetry": 0.53, "Vzz_axis": "along a", "isotope": "137Ba", "quadrupole_coupling_size_MHz": 2.54, "highest_NQR_line_MHz": 1.33}, "Ag": {"Vzz_1e21_V_per_m2": 3.23, "asymmetry": 0.81}, "Tl": {"Vzz_1e21_V_per_m2": -5.25, "asymmetry": 0.06}}}, "structure": {"cell": {"a": 5.893, "b": 17.859, "c": 4.203}, "sites": [["Ba", "2a", 0, 0, 0], ["Ba", "4i", 0, 0.3427, 0], ["Ag", "2c", 0.5, 0, 0.5], ["Tl", "4j", 0, 0.1786, 0.5]], "relaxed_in": "r²SCAN", "starting_structure": "a calculated one from the Alexandria database"}, "ground_state": {"method": "r²SCAN", "program": "dft", "energy_above_hull_meV_per_atom": 13, "magnetic_order": "none"}, "notes_on_the_results": {"notes": ["At Ba2, a coarser mesh of k-points changes the gradient by 11%.", "At Ag and Tl, a coarser mesh of k-points may change the gradient by up to a quarter, or by 0.04 × 10²¹ V/m² where it is small.", "Where the asymmetry is near 1, Vzz's sign and axis say little."]}, "run_times": {"this_property": ["r²SCAN single point with electric field gradients, 2 runs (6 atoms): 6 s (864 k-points) and 9 s (1,800 k-points) on 16 vCPUs (AMD EPYC)."]}}